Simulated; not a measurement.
{"formula": "LaPd5Sn2", "space_group": "Immm", "property": "electric field gradients and quadrupole couplings", "method": {"name": "r²SCAN", "program": "our DFT code", "known_error": "In our tests on 74 crystals, 83 quadrupole couplings of various elements lay typically 10% from the measured ones, and within 25% four times in five, though small ones can be far off."}, "notes": ["The gradients are for atoms at rest. Vzz is the tensor's principal value of largest size. A coupling is the size of eQVzz/h, for the isotope's tabulated quadrupole moment Q (Stone, IAEA, INDC(NDS)-0833, 2021). A site's number counts its element's sites in the structure's order.", "Spin–orbit coupling is left out, which can move the gradients at and beside Sn. In our tests it moved some heavy elements' by next to nothing, and Bi's in Bi₂Se₃ by over half."], "caution": "Some of these results are doubtful; see the notes after them.", "values": {"sites": {"La": {"Vzz_1e21_V_per_m2": -5.56, "asymmetry": 0.98, "isotope": "139La", "quadrupole_coupling_size_MHz": 27.7, "highest_NQR_line_MHz": 5.32}, "Pd1": {"Vzz_1e21_V_per_m2": 16.6, "asymmetry": 0.01, "isotope": "105Pd", "quadrupole_coupling_size_MHz": 265, "highest_NQR_line_MHz": 79.5}, "Pd2": {"Vzz_1e21_V_per_m2": -7.42, "asymmetry": 0.36, "isotope": "105Pd", "quadrupole_coupling_size_MHz": 118, "highest_NQR_line_MHz": 34.7}, "Sn": {"Vzz_1e21_V_per_m2": -24.0, "asymmetry": 0.1}}}, "structure": {"cell": {"a": 4.317, "b": 5.82, "c": 12.571}, "sites": [["La", "2a", 0, 0, 0], ["Pd", "2d", 0.5, 0, 0.5], ["Pd", "8l", 0, 0.2345, 0.3833], ["Sn", "4j", 0.5, 0, 0.2859]], "relaxed_in": "r²SCAN", "starting_structure": "a calculated one from the Alexandria database"}, "ground_state": {"method": "r²SCAN", "program": "our DFT code", "energy_above_hull_meV_per_atom": 79, "magnetic_order": "none"}, "notes_on_the_results": {"notes": ["The gradient at Pd1 and Pd2 is what is left of large parts that cancel. In our repeats of gradients over 0.3 × 10²¹ V/m² that passed our other checks, our DFT code's and VASP's sizes differed by over a quarter at 3 of 36 sites of Pd and 12 of 55 of Pt.", "At Pd1, Pd2 and Sn, a coarser mesh of k-points may change the gradient by up to a quarter, or by 0.04 × 10²¹ V/m² where it is small.", "Where the asymmetry is near 1, Vzz's sign and axis say little."]}, "run_times": {"this_property": ["Our DFT code, r²SCAN single point with electric field gradients, 2 runs (8 atoms): 13 s (1,125 k-points) and 33 s (2,560 k-points) on 16 vCPUs (AMD EPYC)."]}}